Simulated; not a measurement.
{"formula": "BaAl2Se4", "space_group": "I422", "property": "relaxed structure and formation energy", "method": {"name": "r²SCAN+rVV10", "program": "dft"}, "notes": ["A learned potential took the relaxation's first steps, and DFT finished it. No distortion of lower symmetry was looked for, except any that an order of spins or orbitals brings, so the crystal may be unstable against one.", "The hull is built from a list of measured and predicted phases of these elements, in the same method. Most of those were relaxed by a learned potential and then loosely by DFT, which in a few left the potential's cell as it was.", "The formation energy is relative to bcc Ba, fcc Al and trigonal Se.", "The gap in r²SCAN+rVV10 is typically 20 to 30% too narrow, by our tests."], "structure": {"cell": {"a": 8.044, "c": 6.165}, "sites": [["Ba", "2a", 0, 0, 0], ["Al", "4c", 0, 0.5, 0], ["Se", "8j", 0.1614, 0.6614, 0.25]], "relaxed_in": "r²SCAN+rVV10", "before_relaxation": {"source": "a calculated one from the Alexandria database", "space_group": "I422", "cell": {"a": 8.194, "c": 6.227}, "sites": [["Ba", "2a", 0, 0, 0], ["Al", "4c", 0, 0.5, 0], ["Se", "8j", 0.16, 0.66, 0.25]]}}, "values": {"formation_energy_eV_per_atom": -1.508, "energy_above_hull_meV_per_atom": 9, "cohesive_energy_eV_per_atom": 4.44, "band_gap_eV": 3.64, "gap_is_direct": true, "least_direct_gap_eV": 3.64, "density_g_per_cm3": 4.22, "volume_Å3_per_atom": 28.49, "magnetic_order": "none", "dimensions_of_bonding": 3, "is_polar": false, "nearest_neighbours_Å": {"Al–Se": 2.4, "Ba–Se": 3.39}, "neighbours": {"Ba": "8 Se at 3.39 Å", "Al": "4 Se at 2.40 Å [AlSe₄ tetrahedron, angles 100 to 114°]", "Se": "2 Al at 2.40 Å (80° apart) and 2 Ba at 3.39 Å"}, "shortest_distances_of_other_pairs_Å": {"Al–Al": 3.08}, "lowest_mixture_of_other_formulas": [{"formula": "BaAl4Se7", "space_group": "Pc", "share_of_atoms": 0.686, "formation_energy_eV_per_atom": -1.286, "structure_is_from": "the Materials Project"}, {"formula": "Ba3Al2Se6", "space_group": "C2/c", "share_of_atoms": 0.314, "formation_energy_eV_per_atom": -1.842, "structure_is_by_analogy": true}], "energy_above_that_mixture_meV_per_atom": -48}, "measured": ["Measured on BaAl2Se4 (P4/nnc): density 4.18 g/cm³ (directly measured density)."], "notes_on_the_results": {"notes": ["Through its 8 Se, Ba shares edges with 4 Al, and corners with 8 Ba and 8 Al. Through its 4 Se, Al shares edges with 2 Ba and 2 Al, and corners with 4 Ba.", "The crystal lies 9 meV per atom above another structure of this formula, one from the Materials Project in space group Cccm. That structure has a formation energy of −1.517 eV per atom and 28.6 Å³ per atom, and is listed with 14 atoms in its primitive cell. On its own mesh of k-points, that structure's gap is 3.5 eV in r²SCAN+rVV10.", "No moments survive from a start with parallel spins.", "The band gap is direct, at the zone-boundary point k = (1, 0, 0). Here k is in the reciprocal axes of the conventional cell."], "on_the_method": {"known_error": "On compounds with a large volume per atom in our tests, it missed measured formation enthalpies by 0.06 eV per atom and volumes by 1.7% on average. Its competing phases and elements may have used any of our builds. Put on one zero, their energies agreed within 0.13 meV per atom in nine of ten, but about one magnetic run in fifty ended in another state."}}, "run_times": {"relaxation_and_ground_state": ["The learned potential PET-MAD, first guess at the structure, which DFT may not use (7 atoms): 19 s on 4 vCPUs (AMD EPYC).", "r²SCAN+rVV10 single point, 2 runs (7 atoms): 9 s (192 k-points) and 13 s (45 k-points, spin-polarised) on 4 vCPUs (AMD EPYC).", "r²SCAN+rVV10 relaxation (7 atoms, 45 k-points, 5 steps): 13 s on 4 vCPUs (AMD EPYC).", "r²SCAN+rVV10 single point with band energies, 3 runs (7 atoms, 45 k-points): from 6 s (bands at 14 k-points) to 12 s (bands at 36 k-points) on 4 vCPUs (AMD EPYC), summing to 29 s.", "Together these used 5.5 vCPU-minutes."]}}